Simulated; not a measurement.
{"formula": "Zr5C3As2", "space_group": "R-3m", "property": "electron–phonon coupling and superconductivity", "method": {"name": "Harmonic phonons and their coupling to the electrons by linear response in r²SCAN, without spin–orbit coupling, and then the isotropic Eliashberg equations, with an assumed μ* of 0.13, the conventional value (arXiv:cond-mat/9604124), which we take at the phonons' root mean square energy", "program": "dft", "known_error": "In our tests on 39 superconductors it gave 0.3 to 5.5 times the measured transition temperature, and typically 1.3 times, on 20 its λ was typically 1.5 times the value inferred from experiment, and a few metals that hardly superconduct, or don't, got transitions of up to 12 K."}, "notes": ["The mesh of phonons stands for a supercell 14 Å wide. The electrons' smearing of 0.4 eV, with which the phonons were calculated, can hide a weak charge-density wave. For the sums over the Fermi surface, the phonons and their coupling were interpolated onto a much denser mesh.", "Our own script gets the gap at 0 K, which is Δ and not 2Δ, from the isotropic transition by Mitrović's fit, the coherence length from that gap, and the penetration depth from λ and the plasma energy, as means over directions for a crystal without defects."], "caution": "Some of these results are doubtful; see the notes after them.", "values": {"electron_phonon_coupling_lambda": 0.52, "lambda_by_the_element_that_moves": {"Zr": 0.27, "C": 0.14, "As": 0.11}, "three_lowest_branches_share_of_lambda_percent": 10, "most_strongly_coupled_share_of_the_zone_that_gives_half_of_lambda_percent": 43, "superconducting_temperature_K": 2.5, "superconducting_temperature_at_other_mu_star_K": {"0.10": 4.1, "0.16": 1.3}, "superconducting_temperature_anisotropic_K": 2.8, "superconducting_temperature_by_mcmillans_formula_K": 2.9, "superconducting_temperature_by_allen_and_dynes_formula_K": 2.9, "superconducting_gap_meV": 0.38, "gap_spread_percent": 46, "london_penetration_depth_nm": 61, "coherence_length_nm": 180, "sommerfeld_coefficient_with_phonon_enhancement_mJ_per_K2_per_mol_of_formula_units": 14, "states_of_both_spins_at_fermi_level_per_eV_per_atom": 0.4, "plasma_energy_eV": 4.0, "root_mean_square_fermi_speed_1e6_m_per_s": 0.49, "coupling_weighted_logarithmic_mean_phonon_energy_meV": 28, "coupling_weighted_root_mean_square_phonon_energy_meV": 37, "lambda_times_mean_square_phonon_energy_meV2": 700, "phonon_energy_below_which_half_of_lambda_lies_meV": 25, "highest_phonon_energy_meV": 71}, "structure": {"cell": {"a": 3.46, "c": 45.658}, "sites": [["Zr", "3a", 0, 0, 0], ["Zr", "6c", 0, 0, 0.1944], ["Zr", "6c", 0, 0, 0.277], ["C", "3b", 0, 0, 0.5], ["C", "6c", 0, 0, 0.3636], ["As", "6c", 0, 0, 0.0979]], "relaxed_in": "r²SCAN", "starting_structure": "a calculated one, made by putting other elements into a structure from the Materials Project or the Crystallography Open Database and relaxing it with the learned potential PET-OMat"}, "ground_state": {"method": "r²SCAN", "program": "dft", "energy_above_hull_meV_per_atom": 16, "magnetic_order": "none"}, "notes_on_the_results": {"notes": ["The anisotropic transition temperature is from equations that let the gap vary over the Fermi surface, and follow the density of states away from the Fermi level. At a quarter of that temperature, the middle 90% of the states at the Fermi level have gaps of 0.34 to 0.52 meV, a spread of 46% of their mean.", "With an eighth of the points on the mesh for the Fermi surface, λ comes out within 1%, and the transition within 0.1 K. The full mesh's density of states is within 3% of the converged one. The phonons' own mesh wasn't refined. At q = (0, 0, 1.5) and q = (0.5, 0, 0.5) in the reciprocal axes of the cell that is given, where a distortion would double the primitive cell, the phonons are merely interpolated, so an instability there could be missed."]}, "run_times": {"this_property": ["r²SCAN single point, 2 runs (10 atoms): 3 s (64 k-points) and 42 s (675 k-points) on 4 vCPUs (AMD EPYC).", "r²SCAN relaxation (10 atoms, 242 k-points, 3 steps): 6 s on 4 vCPUs (AMD EPYC 9R45).", "r²SCAN DFPT electron–phonon coupling with its ground state, Boltzmann resistivity and Eliashberg equations (10 atoms, 128 k-points, 16-point q-mesh, 3,456-point fine k- and q-mesh): 37 min on 60 vCPUs (Intel Xeon).", "Together these used 37 vCPU-hours."]}}